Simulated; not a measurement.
{"material": "amorphous SiO₂/largely crystalline HfO₂ with an oxide layer of 75% Zr and 25% Gd", "family": "dipole layers between amorphous silica and largely crystalline hafnia", "design": {"dopant": "Gd", "codopant": "Zr", "share": 75}, "added_cations_1e14_per_cm2": {"Gd": 1.81, "Zr": 5.44}, "method": "Learned potentials made this structure. NEP89 quenched the two films, and PET-MAD relaxed them, and then, with every mass set to 25 u, melted the middle of the stack at 5000 K, held it at 3200 K for 4.5 ps, cooled it to 1400 K in 9 ps and then to 100 K, and relaxed it. r²SCAN in VASP at 420 eV (PAW, Γ point, dipole correction) then relaxed it for up to 12 steps, towards 0.12 eV/Å. Atoms tagged 0 stayed where the potentials put them, and those tagged 2 moved as one body. A threshold shift is the vacuum step of a blank, which is the same stack with a layer of HfO₂, less this stack's. The learned potential is poor for open 4f shells, so it melted Y in place of Gd, and only the DFT relaxation tells the two apart. There Gd is trivalent, with its 4f electrons held in the core, so their levels are left out of the gap. Our DFT code has no PAW file of Eu, Gd or Yb with 4f in the core, so VASP calculated these cells. The undoped ones are our DFT code's.", "check_against_measurements": "This method missed its check: for six elements, differences between mean shifts were 0.32 V off, where 0.25 was allowed and predicting no change gives 0.44. That supports a large change's direction, and not its size. The other quantities are unchecked. Measured with Gd alone, in other stacks: about −0.35 V from a cap of unknown dose, though +0.11 V without the gate's silicon overlayer (Caraveo-Frescas et al., Applied Physics Letters, 2012). No measured shift was compared for Zr.", "limits": "There is no silicon channel, gate metal or fixed charge, and the layer was put at the interface by hand. The potentials have no explicit long-range electrostatics. PET-MAD's energies favour large dipoles more than r²SCAN's do, so it probably exaggerates differences between layers. The slab's free faces can set its gap. The melt's height is fixed by an assumed volume for each oxide, which the added thickness mostly repeats.", "note": "This is one small glass. Its step scatters from glass to glass by 0.6 to 1.2 V, depending on the layer, so only the mean of many is a prediction. A state's shares are of its weight inside VASP's PAW spheres, and another division would give other shares.", "zero_of_the_shifts": "The blank only adds HfO₂ to HfO₂, which should shift nothing, yet its vacuum step lies 0.26 ± 0.05 V from that of the stack with no layer, for an unknown cause. So the zero of these shifts is unsure by about that much, and those from the blank were mostly more negative than the measured ones. This layer's mean shift is negative from the blank and positive from the stack with no layer, so the calculation doesn't show which way it moves a threshold.", "threshold_shift_of_all_cells_V": {"mean": -0.094, "standard_error": 0.072, "cells": 128, "mean_from_the_stack_with_no_layer": 0.171}, "r2SCAN": {"vacuum_step_hafnia_less_silica_eV": -1.281, "slab_gap_eV": 4.305, "highest_filled_state_shares": {"O": 0.93, "Si": 0.0, "Hf": 0.04, "Gd": 0.0, "Zr": 0.02}, "lowest_empty_state_shares": {"O": 0.13, "Si": 0.0, "Hf": 0.23, "Gd": 0.01, "Zr": 0.64}, "threshold_shift_V": -0.341, "largest_force_left_eV_per_angstrom": 0.223, "dopants": {"Gd": {"effective_coordination_number": 5.76, "oxygen_bond_angstrom": 2.299, "share_of_its_oxygens_on_Si": 0.33, "share_of_its_oxygens_on_Hf": 0.67}, "Zr": {"effective_coordination_number": 5.21, "oxygen_bond_angstrom": 2.069, "share_of_its_oxygens_on_Si": 0.26, "share_of_its_oxygens_on_Hf": 0.67}}, "Si_O_Si_bridges": 43, "oxygens_on_one_Si": 10, "O_O_bonds": 0}, "structure_from_the_learned_potentials": {"cell_angstrom": [10.5, 10.5, 29.0], "elements": "O Si O Si O O O Si Si Si Si O O O O O O O Si O O O O O O O O Si Si O O O Si Si Si Si O O O O O Si O Si Si O O Si O O O Si Si Si O O Si O O O O O O O O O O Si Si O O Si O O O O Hf O Hf O Hf O O O O O O O Hf O O O O Hf O Hf Hf Hf Hf Hf O O O O O O O O Hf Hf O O O O O O O O Hf Hf O O Hf O Hf O O Hf O Hf O Hf O O Hf O Hf O Hf Hf O Hf O O O O O O Gd O O O Zr Zr O O O Zr O Zr Zr O O O Gd Zr O", "tags": "11100011011101111000110011011101001011001111000111100000000100000100000112211211111112122112122122112222121111211122211212222222211211212212112211111111111111111111111", "positions_angstrom": [[8.973, 6.62, 12.318], [5.517, 2.118, 13.947], [7.334, 2.15, 10.422], [8.991, 2.382, 6.405], [5.299, 9.043, 7.305], [9.316, 6.219, 5.32], [5.128, 3.052, 15.198], [10.359, 10.162, 10.553], [4.609, 7.704, 7.888], [1.82, 4.614, 11.396], [7.664, 2.678, 11.945], [2.688, 3.572, 12.302], [9.418, 9.768, 7.667], [1.805, 1.257, 13.247], [6.911, 5.608, 9.667], [2.344, 6.107, 11.671], [4.313, 5.142, 9.639], [3.86, 3.095, 8.193], [1.38, 1.75, 6.764], [6.755, 5.609, 5.312], [4.228, 1.514, 13.193], [4.886, 7.612, 9.472], [10.026, 8.776, 5.318], [5.055, 3.831, 6.053], [8.266, 4.168, 11.849], [9.209, 0.626, 9.792], [8.08, 2.36, 7.759], [5.469, 6.189, 10.096], [9.388, 5.245, 11.538], [5.472, 9.04, 15.351], [10.437, 7.407, 7.517], [1.423, 10.365, 10.087], [5.292, 5.45, 5.986], [2.692, 6.386, 6.336], [2.572, 0.791, 9.46], [8.342, 5.941, 8.945], [5.45, 6.466, 11.675], [9.523, 5.517, 9.94], [0.071, 2.704, 6.678], [8.96, 0.892, 5.701], [1.944, 4.217, 9.819], [2.956, 1.97, 12.317], [0.301, 4.592, 11.96], [6.734, 9.636, 14.607], [9.948, 10.167, 6.169], [8.339, 5.241, 7.504], [8.464, 3.611, 5.486], [7.843, 1.315, 9.095], [10.336, 10.056, 12.13], [6.473, 0.758, 14.273], [6.295, 2.917, 12.782], [4.161, 2.634, 6.671], [5.199, 0.071, 7.82], [8.218, 5.172, 5.886], [0.951, 0.298, 6.166], [2.693, 2.35, 5.999], [10.4, 7.28, 5.886], [2.547, 5.174, 7.43], [3.906, 0.121, 8.798], [10.172, 8.65, 9.964], [8.208, 7.57, 8.786], [5.4, 6.366, 7.352], [3.919, 6.022, 5.302], [6.625, 0.3, 8.527], [1.715, 1.569, 8.328], [3.117, 1.588, 10.766], [4.995, 1.237, 6.693], [9.597, 8.398, 8.517], [3.162, 4.442, 8.757], [3.12, 7.67, 7.23], [1.366, 6.71, 5.485], [8.558, 7.452, 13.63], [2.629, 4.315, 17.917], [1.798, 9.748, 23.693], [1.799, 6.251, 23.698], [7.523, 7.965, 17.602], [4.017, 4.423, 19.556], [1.796, 2.748, 23.694], [9.111, 8.102, 16.261], [7.777, 4.696, 17.83], [4.184, 1.099, 19.615], [2.397, 3.836, 15.202], [2.844, 2.629, 19.748], [0.081, 2.797, 20.102], [4.734, 8.314, 17.976], [4.203, 4.501, 21.684], [0.129, 6.24, 19.904], [9.452, 4.506, 21.683], [2.949, 7.999, 23.269], [5.272, 9.78, 20.035], [0.029, 9.753, 20.112], [9.456, 7.998, 21.685], [10.172, 6.531, 16.906], [2.945, 0.999, 23.266], [6.724, 1.001, 21.881], [1.424, 6.083, 18.077], [0.363, 9.749, 22.164], [5.614, 6.25, 22.168], [3.549, 8.172, 19.553], [9.354, 8.066, 19.57], [9.449, 1.005, 21.682], [1.478, 4.501, 21.879], [9.489, 9.753, 23.632], [9.487, 2.753, 23.634], [8.229, 6.497, 14.944], [9.491, 6.25, 23.64], [8.119, 6.394, 19.659], [7.961, 9.548, 19.777], [1.374, 9.974, 17.688], [9.16, 4.611, 19.566], [6.728, 4.502, 21.878], [0.004, 4.278, 17.967], [0.074, 1.095, 18.175], [7.822, 2.687, 16.15], [4.199, 1.0, 21.684], [7.05, 6.25, 23.697], [4.24, 9.751, 23.642], [3.134, 8.398, 13.715], [6.809, 2.641, 17.951], [8.194, 1.001, 23.266], [10.006, 9.035, 17.731], [4.24, 6.248, 23.637], [8.199, 8.0, 23.268], [1.483, 8.0, 21.878], [2.945, 4.498, 23.268], [7.047, 2.752, 23.695], [6.73, 7.999, 21.88], [5.61, 2.752, 22.168], [7.049, 9.749, 23.695], [9.184, 0.885, 19.58], [1.783, 8.077, 18.508], [5.611, 9.749, 22.169], [2.633, 6.421, 16.514], [5.4, 6.096, 19.912], [0.36, 2.751, 22.165], [8.122, 2.79, 19.503], [8.197, 4.501, 23.267], [1.474, 1.0, 21.877], [1.297, 2.73, 18.458], [0.362, 6.251, 22.168], [5.412, 2.775, 20.044], [3.841, 7.868, 15.767], [4.205, 8.006, 21.687], [4.237, 2.75, 23.636], [5.345, 1.031, 17.972], [10.167, 3.018, 15.081], [7.337, 8.574, 13.468], [2.91, 6.189, 19.608], [1.12, 9.567, 13.779], [0.073, 0.428, 15.206], [5.228, 4.164, 17.888], [2.787, 10.193, 19.182], [6.487, 9.725, 18.333], [1.469, 2.157, 15.111], [2.121, 1.534, 16.947], [8.034, 9.885, 15.58], [2.284, 9.253, 16.056], [3.813, 6.809, 12.736], [9.869, 8.218, 14.295], [8.797, 1.386, 14.89], [4.009, 4.648, 16.073], [8.604, 1.795, 12.939], [4.11, 6.013, 14.44], [5.292, 6.316, 16.528], [9.118, 4.665, 16.064], [6.411, 6.217, 18.175], [7.788, 0.782, 18.042]]}, "structure_after_r2SCAN": {"cell_angstrom": [10.5, 10.5, 29.0], "elements": "O Si O Si O O O Si Si Si Si O O O O O O O Si O O O O O O O O Si Si O O O Si Si Si Si O O O O O Si O Si Si O O Si O O O Si Si Si O O Si O O O O O O O O O O Si Si O O Si O O O O Hf O Hf O Hf O O O O O O O Hf O O O O Hf O Hf Hf Hf Hf Hf O O O O O O O O Hf Hf O O O O O O O O Hf Hf O O Hf O Hf O O Hf O Hf O Hf O O Hf O Hf O Hf Hf O Hf O O O O O O Gd O O O Zr Zr O O O Zr O Zr Zr O O O Gd Zr O", "tags": "11100011011101111000110011011101001011001111000111100000000100000100000112211211111112122112122122112222121111211122211212222222211211212212112211111111111111111111111", "positions_angstrom": [[8.886, 6.734, 12.195], [5.469, 2.31, 13.87], [7.302, 2.201, 10.381], [8.991, 2.382, 6.405], [5.299, 9.043, 7.305], [9.316, 6.219, 5.32], [5.069, 3.25, 15.111], [10.335, 10.222, 10.527], [4.609, 7.704, 7.888], [1.837, 4.75, 11.358], [7.632, 2.768, 11.882], [2.68, 3.679, 12.24], [9.418, 9.768, 7.667], [1.751, 1.368, 13.127], [6.918, 5.585, 9.655], [2.416, 6.238, 11.547], [4.326, 5.123, 9.642], [3.86, 3.095, 8.193], [1.38, 1.75, 6.764], [6.755, 5.609, 5.312], [4.187, 1.652, 13.153], [4.877, 7.595, 9.473], [10.026, 8.776, 5.318], [5.055, 3.831, 6.053], [8.325, 4.218, 11.804], [9.206, 0.68, 9.746], [8.08, 2.36, 7.759], [5.483, 6.171, 10.094], [9.397, 5.344, 11.5], [5.423, 9.246, 15.26], [10.437, 7.407, 7.517], [1.428, 10.394, 10.124], [5.292, 5.45, 5.986], [2.692, 6.386, 6.336], [2.576, 0.803, 9.458], [8.342, 5.941, 8.945], [5.519, 6.49, 11.664], [9.559, 5.537, 9.896], [0.071, 2.704, 6.678], [8.96, 0.892, 5.701], [1.917, 4.268, 9.798], [2.931, 2.079, 12.248], [0.337, 4.806, 11.979], [6.651, 9.825, 14.448], [9.948, 10.167, 6.169], [8.339, 5.241, 7.504], [8.464, 3.611, 5.486], [7.824, 1.338, 9.081], [10.225, 10.168, 12.096], [6.413, 0.948, 14.171], [6.26, 3.086, 12.694], [4.161, 2.634, 6.671], [5.199, 0.071, 7.82], [8.218, 5.172, 5.886], [0.951, 0.298, 6.166], [2.693, 2.35, 5.999], [10.4, 7.28, 5.886], [2.547, 5.174, 7.43], [3.906, 0.121, 8.798], [10.17, 8.697, 9.956], [8.208, 7.57, 8.786], [5.4, 6.366, 7.352], [3.919, 6.022, 5.302], [6.625, 0.3, 8.527], [1.715, 1.569, 8.328], [3.131, 1.655, 10.716], [4.995, 1.237, 6.693], [9.597, 8.398, 8.517], [3.162, 4.442, 8.757], [3.12, 7.67, 7.23], [1.366, 6.71, 5.485], [8.433, 7.61, 13.47], [2.492, 4.563, 17.741], [1.613, 9.988, 23.45], [1.614, 6.49, 23.454], [7.352, 8.156, 17.404], [3.871, 4.671, 19.343], [1.611, 2.988, 23.45], [8.946, 8.271, 16.097], [7.671, 4.862, 17.625], [4.004, 1.338, 19.381], [2.298, 4.005, 15.062], [2.698, 2.879, 19.552], [-0.067, 3.09, 19.881], [4.482, 8.633, 17.75], [4.018, 4.74, 21.44], [-0.02, 6.464, 19.686], [9.268, 4.746, 21.439], [2.764, 8.239, 23.026], [5.09, 10.026, 19.802], [-0.155, 9.98, 19.878], [9.271, 8.238, 21.441], [10.036, 6.754, 16.748], [2.76, 1.238, 23.023], [6.539, 1.241, 21.637], [1.296, 6.332, 17.864], [0.178, 9.988, 21.921], [5.429, 6.49, 21.925], [3.332, 8.462, 19.342], [9.188, 8.28, 19.35], [9.264, 1.245, 21.438], [1.293, 4.74, 21.636], [9.304, 9.992, 23.389], [9.302, 2.993, 23.39], [8.06, 6.676, 14.78], [9.306, 6.49, 23.396], [7.992, 6.59, 19.432], [7.784, 9.753, 19.528], [1.173, 10.218, 17.487], [9.044, 4.8, 19.338], [6.543, 4.741, 21.634], [-0.112, 4.497, 17.746], [-0.1, 1.354, 17.992], [7.733, 2.866, 15.967], [4.014, 1.24, 21.44], [6.865, 6.49, 23.453], [4.055, 9.991, 23.398], [3.15, 8.589, 13.619], [6.662, 2.84, 17.736], [8.01, 1.24, 23.022], [9.814, 9.27, 17.526], [4.055, 6.488, 23.394], [8.014, 8.239, 23.024], [1.298, 8.239, 21.634], [2.76, 4.738, 23.024], [6.862, 2.992, 23.451], [6.545, 8.238, 21.636], [5.425, 2.991, 21.924], [6.864, 9.989, 23.451], [8.985, 1.069, 19.346], [1.579, 8.322, 18.309], [5.426, 9.989, 21.925], [2.472, 6.657, 16.281], [5.281, 6.287, 19.717], [0.175, 2.99, 21.921], [7.982, 2.98, 19.268], [8.012, 4.74, 23.024], [1.289, 1.239, 21.634], [1.16, 2.967, 18.273], [0.177, 6.491, 21.924], [5.25, 2.991, 19.817], [3.74, 8.104, 15.671], [4.02, 8.246, 21.443], [4.052, 2.99, 23.393], [5.18, 1.264, 17.749], [10.115, 3.133, 14.944], [7.227, 8.758, 13.298], [2.797, 6.462, 19.362], [1.087, 9.661, 13.71], [0.049, 0.557, 15.174], [5.116, 4.387, 17.705], [2.578, 10.451, 18.999], [6.286, 9.936, 18.084], [1.424, 2.298, 14.976], [2.023, 1.733, 16.846], [7.967, 10.048, 15.406], [2.195, 9.478, 15.927], [3.854, 7.005, 12.621], [9.746, 8.351, 14.158], [8.748, 1.524, 14.816], [3.889, 4.867, 15.916], [8.547, 1.858, 12.864], [4.077, 6.155, 14.289], [5.104, 6.58, 16.435], [9.037, 4.838, 15.846], [6.319, 6.371, 18.007], [7.614, 0.984, 17.802]]}, "run_times": ["melt and quench of 2 cells with the learned potential PET-MAD, 64 runs (167 atoms): 2,199 to 8,080 s each on 4 vCPUs (AMD EPYC, Intel Xeon).", "r²SCAN relaxation in VASP, 128 runs (167 atoms): 835 to 5,429 s each on 16 vCPUs (AMD EPYC, Intel Xeon).", "HSE06 single point in VASP, 4 runs (167 atoms): 1,705 to 3,071 s each on 16 vCPUs (AMD EPYC, Intel Xeon)."]}